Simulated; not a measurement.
{"film": "amorphous In–Ga–Zn oxide (In:Ga:Zn = 3:1:2)", "defect": "one added H", "method": "Plane-wave PAW DFT in VASP 6.6.1, with the potentials In_d, Ga_d_GW, Zn, O and H, at 450 eV, in a periodic amorphous cell of about 72 metal atoms, made self-consistent at the one k-point (¼, ¼, ¼). Each run begins with a rough one in PBEsol, which in a charged cell gives a BRMIX warning, as it starts from neutral atoms. Every run is a single point at a structure that r²SCAN relaxed in our DFT code, in a cell that a learned potential had quenched. A defect's structure is a minimum from a search about one site. It needn't be the lowest there, nor its charge the stable one. The cell has one defect for about 100 O, and a uniform background cancels any charge. Its O are matched to the perfect film's by the least movement, which also names any vacant site, and a distance from the defect is from the nearest of that site and its H. r²SCAN and LAK are meta-GGAs, and HSE06 is a screened hybrid. A quadrupole coupling, as NMR sees it, is C_Q = eQV_zz/h, where V_zz is the largest principal value in size of the electric field gradient at the nucleus, with the atoms at rest and no spin. η is that tensor's asymmetry, from 0 to 1, and near 1 the sign of C_Q means little. Q is 2.85783 for ²H, −25.58 for ¹⁷O, 772 for ¹¹⁵In, 107 for ⁷¹Ga and 122 for ⁶⁷Zn, in mb (Pyykkö, Mol. Phys. 116, 1328, 2018), the last good to 8%. The cores are frozen, so their polarisation is left out. The atoms described are any H, any hydroxyl's O, the nearest metal to any H on metal and, where electrons are trapped, the nearby metal or pair of metals whose spheres gain most s electrons in r²SCAN. Beside an H, those must also match the metals that hold the electrons in our DFT code. If that leaves no O or no metal, the most changed one is added, which is that within 4 Å whose 1s level the defect moves most, up or down. In, Ga and Zn count as bonded to O within 2.65, 2.35 and 2.5 Å, and to H within 2.45, 2.2 and 2.25, and H to O within 1.3.", "film's_making": "The film is modelled by 7 cubic, periodic and stoichiometric cells of 168 atoms, with no surface and no hydrogen of their own. A learned potential cooled each from a melt, at 10 K/ps from 1,900 to 700 K, at no pressure. 1 more of this film's cells was dropped for beginning to crystallise. r²SCAN relaxed the cells to zero pressure, though a cube keeps a shear stress of about 1 GPa, and aged them: it put a vacancy (neutral, and +2) or a proton at each O, or a hydride beside each metal atom, relaxed, undid that and relaxed again, and kept any form that was over 0.04 eV lower with no O–O or metal–metal bond. A wider search can still find lower ones. A sputtered or ALD film isn't made so, and its structure may differ.", "known_errors": "Against PySCF's r²SCAN with all electrons in 11 small molecules, the gradients at In, Ga and Zn were on average 10 to 12% too small with the usual potentials, and 2 to 4% with semicore ones, which free the next s and p shells. With either they were about 4% too small at O, and 3% too large at H. In four cells of amorphous InGaZnO₄, semicore potentials raised In's by 10%, Ga's by 9% and Zn's by 4%. No value here is corrected for that. In five defects' cells with the usual potentials, a cutoff of 600 eV or four k-points moved an element's in r²SCAN by under 1% on average. No larger cell was tried, and no second code has repeated a film.", "lab_check": "Against seven measured couplings of Zn, Ga and O in crystalline oxides and hydroxides, r²SCAN's median miss was 20%, which misses our bar of 15%, LAK's 20% and HSE06's 18%. r²SCAN's were 20 to 26% too small at three Ga, 43% at the one Zn, and up to 17% too large at three O. With semicore potentials, which we tried afterwards, its median miss was 18%. We found none at In or H, or in a film.", "series": "Quadrupole couplings: added H atoms in amorphous In–Ga–Zn oxide (In:Ga:Zn = 3:1:2)", "cell": {"name": "cell 7, site 76, from a later search", "atoms_with_no_defect": "In36 Ga12 Zn24 O96", "side_Å": 12.89, "film's_density_g/cm³": 6.19}, "charge": "+1", "hydrogen_is": "a hydroxyl", "atoms_within_4_Å_of_the_defect_or_described_below,_by_their_numbers_in_this_cell,_xyz_in_Å": "H 168: 0.00 0.00 0.00; O 139: -0.31 0.47 -0.79; O 117: -0.08 0.21 2.10; Zn 64: -2.16 0.09 -1.15; Zn 67: 0.01 2.48 -0.10; O 122: 2.45 -0.11 0.53; Zn 68: 0.95 0.82 -2.35; O 129: -1.30 -2.40 0.51; Zn 65: 1.76 0.91 2.02; Ga 46: 2.31 -1.95 0.63; O 83: -1.56 2.56 0.96; Ga 39: -1.16 1.61 2.48; In 31: -0.73 -1.79 2.55; O 144: 1.50 -2.71 -0.84; O 156: 1.17 2.73 -1.58; O 111: 1.34 2.80 1.39; Ga 45: -0.22 -3.36 -0.64; O 102: 1.21 -2.48 2.05; O 93: -2.11 -0.69 -2.98; O 152: 1.02 -0.78 -3.55; Ga 36: -3.09 -2.04 0.76; O 76: -3.69 -1.10 -0.68; O 150: -2.89 -1.22 2.37; O 91: -3.48 1.53 -1.05", "nuclei": [{"nucleus": "²H of atom 168", "is": "a hydroxyl's H", "neighbours_(and_how_many_O_each_metal_has)": "nearest O at 0.973 and 2.11 Å; its O has Zn at 1.92 Å (4 O), Zn at 2.03 Å (5 O), Zn at 2.15 Å (4 O)", "C_Q_MHz": {"r²SCAN": 0.276, "LAK": 0.276, "HSE06": 0.277}, "η": {"r²SCAN": 0.04, "LAK": 0.04, "HSE06": 0.04}}, {"nucleus": "¹⁷O of atom 139", "is": "a hydroxyl's O", "neighbours_(and_how_many_O_each_metal_has)": "Zn at 1.92 Å (4 O), Zn at 2.03 Å (5 O), Zn at 2.15 Å (4 O); H at 0.973 Å", "from_the_defect_Å": 0.97, "in_the_perfect_film": "Zn at 1.89 Å (4 O), Zn at 1.97 Å (4 O), In at 2.35 Å (6 O), In at 2.40 Å (6 O)", "moved_from_there_Å": 1.94, "in_the_perfect_film_in_r²SCAN": {"C_Q_MHz": -2.36, "η": 0.08}, "C_Q_MHz": {"r²SCAN": -5.75, "LAK": -5.99, "HSE06": -5.81}, "η": {"r²SCAN": 0.71, "LAK": 0.65, "HSE06": 0.71}}, {"nucleus": "⁶⁷Zn of atom 68", "is": "the most changed metal within 4 Å", "neighbours": "O at 2.00, 2.03, 2.07, 2.08 and 2.08 Å; nearest metal Zn at 2.95 Å", "from_the_defect_Å": 2.66, "in_the_perfect_film": "O at 1.89, 1.94, 1.97 and 2.16 Å; nearest metal In at 3.06 Å", "moved_from_there_Å": 0.39, "in_the_perfect_film_in_r²SCAN": {"C_Q_MHz": -29.1, "η": 0.94}, "C_Q_MHz": {"r²SCAN": -16.8, "LAK": -17.3, "HSE06": -17.1}, "η": {"r²SCAN": 0.68, "LAK": 0.68, "HSE06": 0.67}}], "other_atoms_within_4_Å": {"columns": "the atom (and its neighbours), its distance from the defect in Å, C_Q in MHz in the perfect film in r²SCAN, the same here in r²SCAN, LAK and HSE06, and η here in r²SCAN", "rows": ["O 117 (InGaZn) 2.11 5.03 4.39 4.06 4.59 0.43", "Zn 64 (4 O) 2.45 -24.8 23.8 24.2 23.9 0.64", "Zn 67 (4 O) 2.48 -14.4 -34.9 -35.2 -36.5 0.89", "O 122 (InGaZn) 2.51 5.05 4.84 4.52 5.04 0.14", "O 129 (InGa2) 2.78 4.95 4.63 4.27 4.84 0.91", "Zn 65 (4 O) 2.83 14.6 -14.1 -14.4 -14.6 0.81", "Ga 46 (4 O) 3.09 18.8 17.4 17.4 18.0 0.48", "O 83 (InGaZn, was InGaZn2) 3.14 2.67 5.09 4.79 5.26 0.42", "Ga 39 (4 O) 3.18 22.5 22.7 22.7 23.7 0.17", "In 31 (6 O) 3.20 -66 -68 -66 -71 0.57", "O 144 (InGa2) 3.21 5.41 5.69 5.33 5.90 0.38", "O 156 (In2Zn2) 3.36 1.42 2.13 -2.05 2.25 0.97", "O 111 (In2Zn2) 3.40 -1.52 1.38 1.29 1.54 0.85", "Ga 45 (4 O) 3.42 11.4 8.3 8.3 8.5 0.53", "O 102 (In2Ga) 3.44 3.31 3.38 3.07 3.64 0.38", "O 93 (In3Zn, was In2GaZn) 3.72 4.28 3.37 3.18 3.47 0.55", "O 152 (In3Zn) 3.77 -2.30 -2.52 -2.32 -2.69 0.10", "Ga 36 (4 O) 3.78 -12.6 -12.6 -12.7 -13.3 0.99", "O 76 (In2GaZn) 3.91 -3.08 -3.15 -2.96 -3.33 0.96", "O 150 (In2Ga) 3.93 4.81 4.99 4.63 5.27 0.26", "O 91 (In3Zn) 3.95 0.38 -1.85 -1.77 -1.82 0.28"]}, "run_times": ["r²SCAN ground state, with core levels and field gradients, in VASP, 2 runs (168 to 169 atoms): 721 to 734 s each on 16 vCPUs (AMD EPYC).", "LAK ground state, with core levels and field gradients, in VASP (169 atoms): 961 s on 16 vCPUs (AMD EPYC).", "HSE06 ground state, with core levels and field gradients, in VASP (169 atoms): 3,121 s on 16 vCPUs (AMD EPYC)."]}